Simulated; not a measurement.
{"formula": "Sr2Ge", "space_group": "Pnma", "property": "electronic permittivity and Born charges", "method": {"name": "HSE06 perturbation theory, with the ions held, on the structure from r²SCAN", "program": "dft", "known_error": "In our tests of HSE06 on 19 crystals without moments, the electronic permittivity was typically 2% from the measured one, and at worst 35% too low."}, "notes": ["The structure's stability wasn't tested in HSE06."], "caution": "Some of these results are doubtful; see the notes after them.", "structure": {"cell": {"a": 8.161, "b": 5.166, "c": 9.586}, "sites": [["Sr", "4c", 0.018, 0.25, 0.1737], ["Sr", "4c", 0.1502, 0.25, 0.5793], ["Ge", "4c", 0.2533, 0.25, 0.8994]], "relaxed_in": "r²SCAN", "starting_structure": "a measured one from the Crystallography Open Database"}, "values": {"electronic_permittivity": null, "refractive_index": null, "principal_refractive_indices": null, "birefringence": null, "reflectance_below_the_gap": null, "electronic_polarisability_Å3_per_formula_unit": null, "electronic_permittivity_tensor": null, "born_charges_e": null}, "ground_state": {"method": "r²SCAN", "program": "dft", "energy_above_hull_meV_per_atom": 0, "magnetic_order": "none"}, "notes_on_the_results": {"notes": ["The numbers that follow are only as calculated, and are too unsure to count as results. The response to a field didn't converge with the k-points of our usual mesh, and no finer one was run.", "Electronic permittivity ε∞, with the ions held: 12.48 along a, 11.41 along b and 11.65 along c, with a mean of 11.85. Well below the gap and above the vibrations, the mean gives a refractive index of 3.442, and the birefringence is 0.155.", "Born charges in e, as means over directions: Sr1 +2.17 (principal values +2.00, +2.13 and +2.39), Sr2 +1.53 (principal values +1.39, +1.47 and +1.74), Ge −3.71.", "Where the gap without exact exchange is narrow or closed, as it is here, HSE06's electronic permittivity can be far off.", "The remaining notes are on the crystal's structure and ground state.", "At its size, the gap in r²SCAN is typically 20 to 40% too narrow, by our tests, and can be under half the real one."]}, "run_times": {"this_property": ["HSE06 single point (12 atoms, 24 k-points): 29 s on 16 vCPUs (AMD EPYC).", "HSE06 DFPT permittivity and Born charges with their ground state (12 atoms, 24 k-points): 19 min on 32 vCPUs (AMD EPYC).", "Together these used 10 vCPU-hours."]}}